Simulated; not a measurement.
{"formula": "FeNiPt4", "space_group": "Cmmm", "property": "relaxed structure and formation energy", "method": {"name": "r²SCAN", "program": "our DFT code", "known_error": "On magnetic metals in our tests, it missed measured formation enthalpies by 0.08 eV per atom and volumes by 2% on average. Its competing phases and elements may have used one too. Put on one zero, their energies agreed within 0.13 meV per atom in nine of ten, but about one magnetic run in fifty ended in another state."}, "notes": ["A learned potential took the relaxation's first steps, and DFT finished it. No distortion of lower symmetry was looked for, except any that an order of spins or orbitals brings, so the crystal may be unstable against one.", "The values with spin–orbit coupling rest on a further run, with no atom moved and the spins started along c. All the others leave it out. In our tests on six compounds, our DFT code and VASP differed by 0.01 eV per atom on average in the coupling's effect on the formation energy.", "The hull is built from a list of measured and predicted phases of these elements, in the same method. Most of those were relaxed by a learned potential and then loosely by DFT, which in a few left the potential's cell as it was.", "In our tests the cohesive energies of 22 transition metals missed by 0.4 eV per atom on average, and a compound carries its elements' errors in proportion.", "The states at the Fermi level are averaged over about 0.1 eV.", "A label such as Pt1 counts that element's sites, in the structure's order.", "The formation energy is relative to ferromagnetic bcc Fe, ferromagnetic fcc Ni and fcc Pt.", "Our list of phases has no other structure of this formula, so none was compared.", "r²SCAN puts the magnetic metals Cr, Fe and Co too low in energy beside many of their compounds, so one that has been made can seem unstable, most of all where that element is among its competing phases. In our tests, the formation energies of CoSb, Co₂P, Zr₂Co, HfCo₂, FeGe, FeSi and Cr₃Si lay about 0.1 to 0.2 eV per atom above measured ones, but those of Pt's alloys with Cr or Fe (CrPt₃, FePt, FePt₃ and Fe₃Pt) lay about as far below.", "r²SCAN can give a metal moments that are too large, or that the real one lacks, and can choose the wrong order."], "values": {"formation_energy_eV_per_atom": -0.264, "energy_above_hull_meV_per_atom": 0, "cohesive_energy_eV_per_atom": 5.6, "band_gap_eV": 0.0, "states_at_fermi_level_per_eV_per_atom": 0.53, "unenhanced_sommerfeld_coefficient_mJ_per_K2_per_mol_of_atoms": 1.24, "density_g_per_cm3": 17.55, "volume_Å3_per_atom": 14.11, "magnetic_order": "ferromagnetic", "kind_of_order_is_decided_in_this_method": true, "net_moment_μB_per_formula_unit": 5.73, "formation_energy_with_spin_orbit_eV_per_atom": -0.244, "band_gap_with_spin_orbit_eV": 0.0, "states_at_fermi_level_with_spin_orbit_per_eV_per_atom": 0.58, "dimensions_of_bonding": 3, "is_polar": false, "nearest_neighbours_Å": {"Fe–Pt": 2.61, "Ni–Pt": 2.61}, "neighbours": {"Fe": "8 Pt (4 at 2.61 and 4 at 2.63 Å) and 4 Ni at 2.74 Å [cuboctahedron]", "Ni": "8 Pt (4 at 2.61 and 4 at 2.63 Å) and 4 Fe at 2.74 Å [cuboctahedron]", "Pt1": "2 Fe at 2.61 Å, 2 Ni at 2.61 Å and 8 Pt (4 at 2.74, 2 at 2.86 and 2 at 2.88 Å) [cuboctahedron]", "Pt2": "2 Ni at 2.63 Å, 2 Fe at 2.63 Å and 8 Pt (4 at 2.74, 2 at 2.84 and 2 at 2.86 Å) [cuboctahedron]"}, "shortest_distances_of_other_pairs_Å": {"Fe–Fe": 3.87, "Ni–Ni": 3.87}, "lowest_mixture_of_other_formulas": [{"formula": "Fe2NiPt6", "space_group": "Fmmm", "share_of_atoms": 0.5, "formation_energy_eV_per_atom": -0.286, "structure_is_from": "Alexandria"}, {"formula": "FeNi2Pt6", "space_group": "Fmmm", "share_of_atoms": 0.5, "formation_energy_eV_per_atom": -0.224, "structure_is_by_analogy": true}], "energy_above_that_mixture_meV_per_atom": -8}, "structure": {"cell": {"a": 3.874, "b": 11.269, "c": 3.879}, "sites": [["Fe", "2a", 0, 0, 0], ["Ni", "2c", 0.5, 0, 0.5], ["Pt", "4i", 0, 0.3448, 0], ["Pt", "4j", 0, 0.1581, 0.5]], "relaxed_in": "r²SCAN", "before_relaxation": {"source": "a guess, made by putting other elements into another crystal's structure, and relaxing or resizing it with learned potentials", "space_group": "Cmmm", "cell": {"a": 3.878, "b": 11.302, "c": 3.877}, "sites": [["Fe", "2a", 0, 0, 0], ["Ni", "2c", 0.5, 0, 0.5], ["Pt", "4i", 0, 0.3448, 0], ["Pt", "4j", 0, 0.1584, 0.5]]}}, "notes_on_the_results": {"notes": ["The relaxed crystal is itself among the listed phases, one built by analogy with a form of NiPt₄Ga."]}, "run_times": {"relaxation_and_ground_state": ["The learned potential PET-OMat, first guess at the structure, which DFT may not use (6 atoms): 18 s on 4 vCPUs (AMD EPYC).", "Our DFT code, r²SCAN single point, 9 runs (6 atoms): from 10 s (120 k-points, spin-polarised) to 51 s (972 k-points, spin-polarised) on 4 vCPUs (AMD EPYC), summing to 3.1 min.", "Our DFT code, r²SCAN single point, 8 runs (spin-polarised): from 10 s (12 atoms, 270 k-points, light settings) to 93 s (24 atoms, 320 k-points) on 16 vCPUs (AMD EPYC), summing to 4.0 min.", "Our DFT code, r²SCAN relaxation, 6 runs (spin-polarised): from 12 s (6 atoms, 480 k-points, 5 steps) to 87 s (24 atoms, 320 k-points, 4 steps) on 16 vCPUs (AMD EPYC), summing to 3.2 min.", "Our DFT code, r²SCAN single point (12 atoms, 270 k-points, spin-polarised, light settings): 35 s on 16 vCPUs (AMD EPYC).", "Our DFT code, r²SCAN single point with band energies (6 atoms, 1,280 k-points, bands at 375 k-points, spin-polarised): 20 s on 16 vCPUs (AMD EPYC).", "Our DFT code, r²SCAN single point with density of states (6 atoms, 288 k-points, 2,304-point k-mesh for the density of states, spin-polarised): 11 s on 16 vCPUs (AMD EPYC).", "Our DFT code, r²SCAN+SOC single point with density of states (6 atoms, 288 k-points, 2,304-point k-mesh for the density of states): 1.7 min on 16 vCPUs (AMD EPYC).", "Together these used 2.9 vCPU-hours."]}}